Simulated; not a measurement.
{"formula": "HfZrZn2In", "space_group": "Amm2", "property": "electric field gradients and quadrupole couplings", "method": {"name": "r²SCAN", "program": "dft", "known_error": "In our tests on 74 crystals, 83 quadrupole couplings of various elements lay typically 10% from the measured ones, and within 25% four times in five, though small ones can be far off."}, "notes": ["The gradients are for atoms at rest. Vzz is the tensor's principal value of largest size. A coupling is the size of eQVzz/h, for the isotope's tabulated quadrupole moment Q (Stone, IAEA, INDC(NDS)-0833, 2021). A site's number counts its element's sites in the structure's order.", "Spin–orbit coupling is left out, which can move the gradients at and beside Hf and In. In our tests it moved some heavy elements' by next to nothing, and Bi's in Bi₂Se₃ by over half."], "caution": "Some of these results are doubtful; see the notes after them.", "structure": {"cell": {"a": 3.201, "b": 4.282, "c": 13.568}, "sites": [["Hf", "2a", 0, 0, 0], ["Zr", "2a", 0, 0, 0.2456], ["Zn", "2b", 0.5, 0, 0.4218], ["Zn", "2b", 0.5, 0, 0.8266], ["In", "2b", 0.5, 0, 0.6227]], "relaxed_in": "r²SCAN", "starting_structure": "a calculated one from the Open Quantum Materials Database"}, "values": {"sites": {"Hf": {"Vzz_1e21_V_per_m2": -20.4, "asymmetry": 0.35, "isotope": "177Hf", "quadrupole_coupling_size_MHz": 1665, "highest_NQR_line_MHz": 352}, "Zr": {"Vzz_1e21_V_per_m2": -7.83, "asymmetry": 0.39, "isotope": "91Zr", "quadrupole_coupling_size_MHz": 33.3, "highest_NQR_line_MHz": 9.72}, "Zn1": {"Vzz_1e21_V_per_m2": 3.08, "asymmetry": 0.96, "isotope": "67Zn", "quadrupole_coupling_size_MHz": 9.08, "highest_NQR_line_MHz": 2.42}, "Zn2": {"Vzz_1e21_V_per_m2": -2.65, "asymmetry": 0.95, "isotope": "67Zn", "quadrupole_coupling_size_MHz": 7.82, "highest_NQR_line_MHz": 2.08}, "In": {"Vzz_1e21_V_per_m2": 10.2, "asymmetry": 0.79, "Vzz_axis": "along a", "isotope": "115In", "quadrupole_coupling_size_MHz": 190, "highest_NQR_line_MHz": 29.9}}}, "ground_state": {"method": "r²SCAN", "program": "dft", "energy_above_hull_meV_per_atom": 0, "magnetic_order": "none"}, "notes_on_the_results": {"notes": ["By Löwdin's projections, In's p orbital along the axis of Vzz holds 0.78 electrons, and the two across it 1.01 each on average. These counts move charge from anions to cations, so they compare only between sites with like neighbours, and to about 0.03 electron. In our tests such counts followed large changes of a gradient, but not always those of about 10%.", "At Hf, Zr, Zn1 and Zn2, a coarser mesh of k-points may change the gradient by up to a quarter, or by 0.04 × 10²¹ V/m² where it is small.", "Where the asymmetry is near 1, Vzz's sign and axis say little."]}, "run_times": {"this_property": ["r²SCAN single point with electric field gradients (5 atoms, 4,160 k-points): 34 s on 16 vCPUs (AMD EPYC).", "r²SCAN single point with electric field gradients (5 atoms, 1,950 k-points): 51 s on 4 vCPUs (AMD EPYC).", "r²SCAN single point (5 atoms, 936 k-points): 37 s on 4 vCPUs (AMD EPYC).", "Together these used 15 vCPU-minutes."]}}